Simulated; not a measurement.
{"formula": "YSc3Hf2N6", "space_group": "C2/m", "property": "Bader charges", "method": {"name": "r²SCAN, with Bader's analysis of the density", "program": "our DFT code", "known_error": "In our tests on over 100 crystals, our DFT code's and VASP's mean charges of an element differed by 0.01 e in the median, and by about 0.3 e at most, in perchlorates, where our DFT code's match a calculation with all the electrons."}, "notes": ["A Bader charge is not an oxidation state: in a salt it's usually smaller, and in an alloy it also counts how the atoms share the space.", "Our own script averages the atoms' charges, and gives any maximum of the density on a bond between two like atoms of a non-metal or metalloid to those atoms.", "Electrons between the atoms, as in an electride, count as an atom's unless the density has a maximum there.", "The values leave out spin–orbit coupling."], "values": {"mean_charges_e": {"Y": 1.85, "Sc": 1.81, "Hf": 2.21, "N": -1.95}, "mean_basin_volumes_Å3": {"Y": 11.9, "Sc": 9.0, "Hf": 11.0, "N": 13.7}}, "structure": {"cell": {"a": 14.07, "b": 3.229, "c": 6.471, "beta": 102.94}, "sites": [["Y", "2a", 0, 0, 0], ["Sc", "2c", 0, 0, 0.5], ["Sc", "4i", 0.3329, 0, 0.1672], ["Hf", "4i", 0.3331, 0, 0.6651], ["N", "4i", 0.1688, 0, 0.5801], ["N", "4i", 0.1717, 0, 0.0934], ["N", "4i", 0.4963, 0, 0.7353]], "relaxed_in": "r²SCAN", "starting_structure": "a calculated one from the Alexandria database"}, "ground_state": {"method": "r²SCAN", "program": "our DFT code", "energy_above_hull_meV_per_atom": 38, "magnetic_order": "none"}, "run_times": {"this_property": ["Our DFT code, r²SCAN single point with Bader charges (12 atoms, 648 k-points): 17 s on 16 vCPUs (AMD EPYC)."]}}